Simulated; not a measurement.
{"formula": "RhPt4In", "space_group": "C2/m", "property": "relaxed structure and formation energy", "method": {"name": "r²SCAN", "program": "our DFT code", "known_error": "On alloys and other crystals with few anions or none in our tests, it missed measured formation enthalpies by 0.05 eV per atom and volumes by 1.5% on average. Its competing phases and elements may have used any of our builds. Put on one zero, their energies agreed within 0.13 meV per atom in nine of ten, but about one magnetic run in fifty ended in another state."}, "notes": ["A learned potential took the relaxation's first steps, and DFT finished it. No distortion of lower symmetry was looked for, except any that an order of spins or orbitals brings, so the crystal may be unstable against one.", "The values with spin–orbit coupling rest on a further run, with no atom moved. All the others leave it out. In our tests on six compounds, our DFT code and VASP differed by 0.01 eV per atom on average in the coupling's effect on the formation energy.", "The hull is built from a list of measured and predicted phases of these elements, in the same method. Most of those were relaxed by a learned potential and then loosely by DFT, which in a few left the potential's cell as it was.", "In our tests the cohesive energies of 22 transition metals missed by 0.4 eV per atom on average, and a compound carries its elements' errors in proportion.", "The states at the Fermi level are averaged over about 0.1 eV.", "A label such as Pt1 counts that element's sites, in the structure's order.", "The formation energy is relative to fcc Rh, fcc Pt and tetragonal In.", "Our list of phases has no other structure of this formula, so none was compared."], "values": {"formation_energy_eV_per_atom": -0.244, "energy_above_hull_meV_per_atom": 54, "cohesive_energy_eV_per_atom": 5.34, "band_gap_eV": 0.0, "states_at_fermi_level_per_eV_per_atom": 1.06, "unenhanced_sommerfeld_coefficient_mJ_per_K2_per_mol_of_atoms": 2.51, "density_g_per_cm3": 17.64, "volume_Å3_per_atom": 15.66, "magnetic_order": "none", "formation_energy_with_spin_orbit_eV_per_atom": -0.228, "band_gap_with_spin_orbit_eV": 0.0, "states_at_fermi_level_with_spin_orbit_per_eV_per_atom": 1.05, "dimensions_of_bonding": 3, "is_polar": false, "nearest_neighbours_Å": {"Pt–Pt": 2.73, "Rh–Pt": 2.78, "Rh–In": 2.79}, "neighbours": {"Rh": "10 Pt (4 at 2.78, 2 at 2.80 and 4 at 2.81 Å) and 2 In at 2.79 Å [cuboctahedron]", "Pt1": "7 Pt at 2.73 to 2.86 Å, 3 Rh (2 at 2.78 and 1 at 2.80 Å) and 2 In at 2.85 Å [cuboctahedron]", "Pt2": "7 Pt at 2.73 to 2.86 Å, 3 In at 2.81 Å and 2 Rh at 2.81 Å [cuboctahedron]", "In": "2 Rh at 2.79 Å and 10 Pt (6 at 2.81 and 4 at 2.85 Å) [cuboctahedron]"}, "shortest_distances_of_other_pairs_Å": {"Rh–Rh": 4.0, "In–In": 4.0}, "lowest_mixture_of_other_formulas": [{"formula": "Pt3In", "space_group": "Pm-3m", "share_of_atoms": 0.667, "formation_energy_eV_per_atom": -0.433, "structure_is_from": "the Materials Project"}, {"formula": "RhPt", "space_group": "I4_1/amd", "share_of_atoms": 0.333, "formation_energy_eV_per_atom": -0.029, "structure_is_from": "Alexandria"}], "energy_above_that_mixture_meV_per_atom": 54}, "structure": {"cell": {"a": 8.814, "b": 3.996, "c": 5.585, "beta": 107.23}, "sites": [["Rh", "2a", 0, 0, 0], ["Pt", "4i", 0.3328, 0, 0.1605], ["Pt", "4i", 0.3336, 0, 0.6723], ["In", "2c", 0, 0, 0.5]], "relaxed_in": "r²SCAN", "before_relaxation": {"source": "a calculated one from the Alexandria database", "space_group": "C2/m", "cell": {"a": 8.897, "b": 4.018, "c": 5.653, "beta": 107.46}, "sites": [["Rh", "2a", 0, 0, 0], ["Pt", "4i", 0.3328, 0, 0.1606], ["Pt", "4i", 0.3335, 0, 0.6729], ["In", "2c", 0, 0, 0.5]]}}, "notes_on_the_results": {"notes": ["No lower state came from starting with parallel or opposed spins."]}, "run_times": {"relaxation_and_ground_state": ["The learned potential PET-MAD, first guess at the structure, which DFT may not use (6 atoms): 14 s on 4 vCPUs (AMD EPYC).", "Our DFT code, r²SCAN single point, 14 runs (6 atoms): from 9 s (400 k-points, light settings) to 29 s (405 k-points, spin-polarised, light settings) on 4 vCPUs (AMD EPYC), summing to 4.4 min.", "Our DFT code, r²SCAN single point, 5 runs (12 atoms, 200 k-points, spin-polarised, light settings): 11 to 19 s each on 16 vCPUs (AMD EPYC), summing to 72 s.", "Our DFT code, r²SCAN relaxation, 2 runs (6 atoms): 11 s (450 k-points, 5 steps) and 13 s (972 k-points, 4 steps) on 16 vCPUs (AMD EPYC).", "Our DFT code, r²SCAN single point with band energies (6 atoms, 480 k-points, bands at 598 k-points): 10 s on 16 vCPUs (AMD EPYC).", "Our DFT code, r²SCAN single point with density of states (6 atoms, 240 k-points, 1,920-point k-mesh for the density of states): 12 s on 16 vCPUs (AMD EPYC).", "Our DFT code, r²SCAN+SOC single point with density of states (6 atoms, 240 k-points, 1,920-point k-mesh for the density of states): 24 s on 16 vCPUs (AMD EPYC).", "Together these used 57 vCPU-minutes."]}}